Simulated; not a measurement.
{"reaction": "Fe(CO)4(NH3) → Fe(CO)3(NH3) + CO", "what": "Loss of CO from amminetetracarbonyliron as a neutral molecule, in the gas", "ligands": {"CO": "carbonyl", "NH3": "ammine"}, "about": "Each species is calculated as one uncharged molecule in vacuum, in its lowest form found, whatever its form in a real solid, liquid or vapour. Molecules are chosen to fill series, and some have never been made.", "series": ["Loss of CO from Fe(CO)4Z (Z neutral) as a neutral molecule, in the gas"], "method": {"program": "The DFT code, in Gaussian basis sets, with all electrons and scalar relativity (X2C).", "structures": "Shapes, conformers and spins were searched with the learned potential OrbMol-v2. The lowest few of each spin were then relaxed in PBE0-D3(BJ), which also gave the harmonic vibrations. That used x2c-TZVPPall on C and H, and the energies' basis on other atoms.", "energies": "Single points on those structures, each with a search for lower electronic states, in x2c-TZVPPall (quadruple zeta from K on) with added diffuse functions, and with no counterpoise correction. Open shells are unrestricted, and so is a singlet where that lowers it. Each species has the spin that is lowest in ωB97M-V, which is the main method. ωB97M(2) is a double hybrid. Its second-order term can fail badly for a partly filled d shell, above all in the first row.", "CCSD(T)": "On restricted Hartree–Fock orbitals, in x2c-TZVPPall, plus MP2's change on going to x2c-QZVPPall with added diffuse functions. Hf to Hg instead have cc-pwCVTZ-PP and cc-pwCVQZ-PP, with core potentials. The valence is correlated, with any shells just under it, and the rest is frozen. It isn't extrapolated to a complete basis.", "thermal_terms": "An ideal gas at 1 bar, of rigid rotors with PBE0-D3(BJ)'s unscaled harmonic vibrations. The entropy of modes under about 100 cm⁻¹ is damped by Grimme's formula. Only one conformer counts, so entropies and free energies of floppy molecules are rough. All the methods share these terms, and the spin–orbit shift.", "charges_and_bond_orders": "Intrinsic charges and spin populations come from the DFT code's own form of intrinsic atomic orbitals, and bond orders are Wiberg–Mayer indices in similar orbitals.", "spin_orbit_coupling": "Only degenerate radicals' first-order lowering is counted, from their PBE0 orbitals, or for a free atom from the DFT code's built-in PBE atom."}, "check_against_measurements": "On 25 measured binding enthalpies of neutral ligands (mostly CO on transition metals, and amines and ethers on group 13), ωB97M-V is off by a mean of 13 kJ/mol (12%), and misses the marks that were set beforehand. Its changes between like molecules are 52% off, and 23 of the 27 clear ones have the right sign. The other methods' mean errors are PBE0-D3(BJ) 14% (a miss), r²SCAN-D4 17% (a miss), ωB97M(2) 27% (a miss), CCSD(T) 9.9% on 18. CCSD(T)'s leaves out 2 cases with a free Cu atom or opposed spins, withheld by a rule made after this check showed that such values can be far off.", "check_of_the_search": "Of 139 random reactions that were searched again, with 2.5 times the effort and other random starts, 0 of 263 species and 2 of 32 saddles came out over 4 kJ/mol lower. The largest fall in a barrier was 41 kJ/mol (13%). The reaction enthalpies moved by a mean of 0.1 kJ/mol (0.04%). That leaves out 1 whose repeat hadn't ended.", "doubts": ["Some of these results are doubtful; see the notes after them."], "products_less_reactants": {"enthalpy_at_298_K_kJ_per_mol": {"ωB97M-V": 93.8, "PBE0-D3(BJ)": 111.7, "r²SCAN-D4": 144.0, "ωB97M(2)": 212.5, "CCSD(T)": 132.3}, "agreement": "The 5 values agree on its sign. They span 119 kJ/mol, or 127% of ωB97M-V's.", "its_parts_kJ_per_mol": {"ωB97M-V electronic energy": 105.2, "spin–orbit shift": 0.0, "PBE0-D3(BJ) zero-point energy": -17.2, "heating to 298 K": 5.7}, "PBE0-D3(BJ)_entropy_at_298_K_J_per_mol_K": 184, "ωB97M-V_Gibbs_energy_at_1_bar_kJ_per_mol": {"298 K": 39, "500 K": 2, "700 K": -34}, "D3(BJ)_dispersion's_part_of_PBE0's_value_kJ_per_mol": 11.0}, "the_broken_bond_in_PBE0-D3(BJ)": {"ligand": "CO", "distances_Å": {"Fe–C": 1.786}, "bond_order": 0.82, "relaxed_force_constant_N_per_m": 279, "ligand's_intrinsic_charge_e": -0.23, "ligand's_Bader_charge_e": -0.26, "electronic_energy_to_part_the_unrelaxed_fragments_kJ_per_mol": 222, "their_relaxation_afterwards_kJ_per_mol": {"the rest": -97, "the ligand": -3}}, "ceilings_on_the_rate": {"method": "A rough ceiling, as no path was searched: the equilibrium constant, times the rate at which the two products would rejoin if every collision of hard spheres 5 Å across did so, and at most kT/h. A barrier to rejoining, a change of spin or the need to line up makes the real rate lower, perhaps by powers of ten. It's the forward rate alone, in the high-pressure limit, so a small molecule at a reactor's pressure can be far slower, and a surface far faster. The rates aren't checked against measurements, and an error of 10 kJ/mol changes one 8-fold at 300 °C. The methods share their entropies, whose error can be tenfold too, and isn't in the spread.", "200 °C": {"log10_of_the_rate_per_s": {"ωB97M-V": 9.1, "PBE0-D3(BJ)": 7.1, "r²SCAN-D4": 3.6, "ωB97M(2)": -4.0, "CCSD(T)": 4.8}, "spread_across_methods_in_powers_of_ten": 13.1, "in_ωB97M-V": {"set_by": "the products' parting", "ΔH_kJ_per_mol": 94, "log10_of_the_prefactor_of_exp(−ΔH/RT)_per_s": 19.5}}, "300 °C": {"log10_of_the_rate_per_s": {"ωB97M-V": 10.8, "PBE0-D3(BJ)": 9.2, "r²SCAN-D4": 6.3, "ωB97M(2)": 0.0, "CCSD(T)": 7.3}, "spread_across_methods_in_powers_of_ten": 10.8, "in_ωB97M-V": {"set_by": "the products' parting", "ΔH_kJ_per_mol": 94, "log10_of_the_prefactor_of_exp(−ΔH/RT)_per_s": 19.4}}, "400 °C": {"log10_of_the_rate_per_s": {"ωB97M-V": 12.1, "PBE0-D3(BJ)": 10.7, "r²SCAN-D4": 8.2, "ωB97M(2)": 2.8, "CCSD(T)": 9.1}, "spread_across_methods_in_powers_of_ten": 9.2, "in_ωB97M-V": {"set_by": "the products' parting", "ΔH_kJ_per_mol": 93, "log10_of_the_prefactor_of_exp(−ΔH/RT)_per_s": 19.3}}}, "species": [{"species": "Fe(CO)4(NH3)", "name": "amminetetracarbonyliron", "formula": "C4H3FeNO4", "spin": "singlet", "spins_tried": ["singlet", "triplet"], "starts_relaxed": {"by the learned potential": 22, "by DFT, until clearly higher": 3}, "in_PBE0-D3(BJ)": {"bonds_to_the_centre": [{"ligand": "CO", "count": 3, "distances_Å": {"Fe–C": 1.786}, "bond_order": 0.82, "relaxed_force_constant_N_per_m": 279, "ligand's_intrinsic_charge_e": -0.23}, {"ligand": "CO", "count": 1, "distances_Å": {"Fe–C": 1.755}, "bond_order": 0.92, "relaxed_force_constant_N_per_m": 333, "ligand's_intrinsic_charge_e": -0.1}, {"ligand": "NH3", "count": 1, "distances_Å": {"Fe–N": 2.068}, "bond_order": 0.33, "relaxed_force_constant_N_per_m": 137, "ligand's_intrinsic_charge_e": 0.24}], "angles_degrees": {"C–Fe–C": [90, 120], "C–Fe–N": [90, 180]}, "centre's_charge_e": {"intrinsic": 0.54, "Bader": 0.77}, "dipole_moment_D": 5.16, "highest_filled_level_eV": -6.35, "orbital_gap_eV": 4.77, "zero_point_energy_kJ_per_mol": 194.9, "entropy_at_298_K_J_per_mol_K": 433, "strongest_harmonic_infrared_bands_[cm⁻¹,km/mol]": [[646, 126], [1247, 115], [2055, 2949], [2085, 558], [2157, 221]], "atoms_Å": "Fe 0.000 0.000 0.000; C 0.128 1.649 -0.672; O 0.203 2.702 -1.117; C 1.284 -1.198 -0.325; O 2.100 -1.970 -0.546; C -1.405 -0.447 1.008; O -2.315 -0.739 1.639; C -0.861 -0.523 -1.438; O -1.420 -0.862 -2.372; N 1.014 0.617 1.693; H 1.937 0.964 1.464; H 0.520 1.361 2.169; H 1.130 -0.141 2.353"}}, {"species": "Fe(CO)3(NH3)", "name": "amminetricarbonyliron", "formula": "C3H3FeNO3", "spin": "triplet", "⟨S²⟩_in_ωB97M-V": 2.081, "spins_tried": ["singlet", "triplet"], "electronic_energies_of_other_low_spins_over_this_one_kJ_per_mol": {"singlet": {"ωB97M-V": 59.1, "PBE0-D3(BJ)": 57.5, "r²SCAN-D4": 39.6, "ωB97M(2)": -48.3}}, "starts_relaxed": {"by the learned potential": 34, "by DFT, until clearly higher": 7}, "in_PBE0-D3(BJ)": {"bonds_to_the_centre": [{"ligand": "CO", "count": 3, "distances_Å": {"Fe–C": 1.816}, "bond_order": 0.86, "relaxed_force_constant_N_per_m": 238, "ligand's_intrinsic_charge_e": -0.27}, {"ligand": "NH3", "count": 1, "distances_Å": {"Fe–N": 2.071}, "bond_order": 0.27, "relaxed_force_constant_N_per_m": 118, "ligand's_intrinsic_charge_e": 0.15}], "angles_degrees": {"C–Fe–C": [98], "C–Fe–N": [120]}, "centre's_charge_e": {"intrinsic": 0.65, "Bader": 0.79}, "centre's_intrinsic_spin_population": 2.04, "dipole_moment_D": 7.05, "highest_filled_level_eV": -5.67, "orbital_gap_eV": 4.18, "zero_point_energy_kJ_per_mol": 164.4, "entropy_at_298_K_J_per_mol_K": 419, "strongest_harmonic_infrared_bands_[cm⁻¹,km/mol]": [[481, 75], [1204, 154], [2037, 2909], [2126, 280], [3614, 87]], "atoms_Å": "Fe 0.000 0.000 0.000; C -0.320 0.291 -1.763; O -0.490 0.507 -2.875; C -0.069 1.729 0.550; O -0.084 2.830 0.863; C 1.807 -0.152 -0.101; O 2.947 -0.210 -0.189; N -1.091 -1.440 1.013; H -0.938 -2.363 0.623; H -2.085 -1.252 0.968; H -0.833 -1.479 1.993"}}, {"species": "CO", "name": "carbon monoxide", "formula": "CO", "smiles": "[C-]#[O+]", "spin": "singlet"}], "notes_on_the_results": {"doubts": ["ωB97M-V's reaction energy is 39 kJ/mol below CCSD(T)'s 144 (both electronic), so the main value is unsure.", "The reaction energy by ωB97M(2) lies 69 kJ/mol outside the range of ωB97M-V, PBE0-D3(BJ) and r²SCAN-D4. Either side may be wrong, as where one determinant describes a species badly.", "The methods disagree on the spin of Fe(CO)3(NH3): the singlet is lower in ωB97M(2). Every value is for the triplet.", "The DFT code warned of Fe(CO)4(NH3) in CCSD(T) (failed full ci check), so that method's value is less sure.", "CCSD(T) is unsure for Fe(CO)3(NH3), whose T1 diagnostic is 0.053."]}, "run_times": ["search over shapes, conformers and spins, with the learned potential OrbMol-v2, 3 runs (2 to 13 atoms): 11 to 80 s each on 4 vCPUs (AMD EPYC, Intel Xeon).", "PBE0-D3(BJ) relaxations and vibrations, in the DFT code (13 atoms): 641 s on 8 vCPUs (AMD EPYC).", "single points in four functionals, with PBE0's charges and bond orders, in the DFT code (13 atoms): 367 s on 8 vCPUs (AMD EPYC).", "PBE0-D3(BJ) relaxations and vibrations, in the DFT code, 2 runs (2 to 11 atoms): 6 to 2,834 s each on 4 vCPUs (AMD EPYC).", "single points in four functionals, with PBE0's charges and bond orders, in the DFT code, 3 runs (2 to 11 atoms): 9 to 419 s each on 4 vCPUs (AMD EPYC).", "CCSD(T) in a triple-zeta basis, and MP2 in a quadruple-zeta one, in the DFT code, 2 runs (11 to 13 atoms): 582 to 1,675 s each on 16 vCPUs (AMD EPYC).", "CCSD(T) in a triple-zeta basis, and MP2 in a quadruple-zeta one, in the DFT code (2 atoms): 3 s on 4 vCPUs (AMD EPYC).", "PBE0-D3(BJ) single points of the two unrelaxed fragments, in the DFT code (11 atoms): 22 s on 4 vCPUs (AMD EPYC)."]}